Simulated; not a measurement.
{"material": "amorphous SiO₂/largely crystalline HfO₂ with an oxide layer of Te, at 10.9×10¹⁴ cations/cm²", "family": "thinner and thicker dipole layers between amorphous silica and largely crystalline hafnia", "design": {"dopant": "Te", "codopant": null, "share": 50, "cations": 12}, "added_cations_1e14_per_cm2": {"Te": 10.88}, "method": "Learned potentials made this structure. NEP89 quenched the two films, and PET-MAD relaxed them, and then, with every mass set to 25 u, melted the middle of the stack at 5000 K, held it at 3200 K for 4.5 ps, cooled it to 1400 K in 9 ps and then to 100 K, and relaxed it. r²SCAN at 500 eV (PAW, Γ point, dipole correction) then relaxed it for up to 12 steps, towards 0.12 eV/Å. Atoms tagged 0 stayed where the potentials put them, and those tagged 2 moved as one body. The undoped stacks' and crystalline oxides' values were calculated beforehand in the DFT code, with the same PAW files. A threshold shift is the vacuum step of a blank, which is the same stack with a layer of HfO₂, less this stack's. The blank's layer has as many cations as this one. What HSE06 adds to the blank is taken from a blank with eight. No cell was tested for whether bonds still join the silica to the hafnia.", "check_against_measurements": "At this dose the method failed its check. With La, Al and Y, mean shifts from the blank were 0.37 V off, where predicting no shift gives 0.29, though the three came out in the measured order. From the stack with no layer, which wasn't the check's zero, they were 0.20 V off. The measured values were interpolated or scaled from other doses, and the other elements and quantities are unchecked at this one. No measured shift was compared for Te.", "limits": "There is no silicon channel, gate metal or fixed charge, and the layer was put at the interface by hand. The potentials have no explicit long-range electrostatics. PET-MAD's energies favour large dipoles more than r²SCAN's do, so it probably exaggerates differences between layers. The slab's free faces can set its gap. The melt's height is fixed by an assumed volume for each oxide, which the added thickness mostly repeats.", "note": "This is one small glass. Its step scatters from glass to glass by 0.6 to 1.2 V, depending on the layer, so only the mean of many is a prediction. A state's shares are as the DFT code divides it among the atoms, and another division would give other shares.", "zero_of_the_shifts": "The blank only adds HfO₂ to HfO₂, which should shift nothing, yet its vacuum step lies 0.41 ± 0.05 V from that of the stack with no layer, for an unknown cause. So the zero of these shifts is unsure by about that much, and those from the blank were mostly more negative than the measured ones.", "threshold_shift_of_all_cells_V": {"mean": -0.941, "standard_error": 0.08, "cells": 128, "mean_from_the_stack_with_no_layer": -0.531}, "r2SCAN": {"vacuum_step_hafnia_less_silica_eV": 0.725, "slab_gap_eV": 1.911, "highest_filled_state_shares": {"O": 0.96, "Si": 0.0, "Hf": 0.04, "Te": 0.0}, "lowest_empty_state_shares": {"O": 0.45, "Si": 0.01, "Hf": 0.01, "Te": 0.53}, "threshold_shift_V": -2.528, "largest_force_left_eV_per_angstrom": 0.232, "dopants": {"Te": {"effective_coordination_number": 3.32, "oxygen_bond_angstrom": 1.929, "share_of_its_oxygens_on_Si": 0.13, "share_of_its_oxygens_on_Hf": 0.42}}, "Si_O_Si_bridges": 46, "oxygens_on_one_Si": 4, "O_O_bonds": 0}, "structure_from_the_learned_potentials": {"cell_angstrom": [10.5, 10.5, 32.0], "elements": "O O Si O O O O O O Si Si O Si Si Si O O O Si O O O Si O O O Si Si O O Si O O O Si O Si O O Si O O O O O Si O Si O Si Si O O Si Si Si O O O O O Si O O O O Si Si O O O O Hf Hf O Hf O O Hf O Hf O O Hf Hf O Hf O Hf O O O O O O Hf O O O O O Hf O Hf O O Hf Hf O O Hf O O O O O O O O O Hf O O O O Hf O O Hf Hf Hf O O Hf O Hf Hf O O O O O Hf O O Te O O O Te O Te O Te O Te O O O O O O Te O Te Te O O Te O O O Te O O O O Te Te O", "tags": "100001000111110101000100000111101001000111011101100111001001000100101010111212121111222121222211111122111121212122212122121122121111222222221122111111111111111111111111111111111111", "positions_angstrom": [[5.214, 4.483, 10.189], [2.27, 1.735, 8.424], [4.449, 5.534, 6.226], [8.019, 7.15, 5.234], [8.524, 3.012, 6.458], [9.915, 5.344, 10.366], [5.318, 6.712, 5.485], [0.569, 9.319, 8.674], [6.514, 10.289, 7.724], [2.898, 0.765, 9.564], [1.857, 8.055, 11.701], [5.649, 8.636, 9.614], [0.628, 3.08, 12.727], [0.722, 0.41, 11.88], [6.81, 8.898, 8.541], [7.771, 1.816, 13.126], [5.598, 1.404, 5.861], [8.323, 9.032, 9.175], [6.651, 0.181, 6.126], [6.735, 7.722, 7.432], [9.37, 0.597, 7.877], [5.101, 1.674, 12.613], [8.494, 4.187, 7.571], [1.124, 5.967, 8.349], [9.398, 8.479, 6.925], [2.342, 7.92, 7.203], [1.857, 1.486, 6.836], [9.675, 3.726, 10.21], [4.328, 1.066, 10.251], [1.951, 6.84, 12.826], [8.227, 1.486, 11.584], [7.057, 4.287, 8.271], [4.005, 5.164, 12.478], [2.818, 5.676, 6.132], [5.484, 4.293, 8.616], [1.746, 4.173, 13.131], [4.62, 2.615, 6.359], [8.17, 0.663, 5.689], [8.886, 5.684, 7.155], [4.982, 8.247, 11.018], [1.194, 9.398, 12.358], [6.429, 4.332, 12.481], [1.88, 10.378, 6.604], [3.352, 8.131, 11.073], [0.393, 3.109, 11.112], [0.831, 6.033, 9.927], [4.791, 5.529, 7.822], [2.432, 5.353, 12.276], [5.234, 9.595, 11.93], [1.972, 9.331, 7.838], [1.638, 6.504, 6.883], [8.412, 2.915, 10.814], [6.878, 8.635, 16.324], [5.379, 5.226, 11.615], [9.27, 1.555, 6.554], [6.573, 7.714, 5.812], [0.829, 7.529, 10.562], [0.367, 1.914, 6.277], [4.869, 4.063, 5.626], [9.602, 0.555, 11.561], [4.868, 2.918, 7.96], [9.285, 6.987, 6.272], [3.149, 9.836, 8.83], [5.452, 0.833, 15.643], [9.59, 3.572, 8.599], [6.321, 9.27, 5.339], [5.404, 0.656, 11.393], [9.541, 9.507, 8.181], [1.729, 0.689, 10.671], [3.066, 2.214, 6.039], [2.056, 5.275, 10.705], [0.346, 6.641, 5.881], [4.892, 1.569, 22.549], [8.592, 1.611, 22.184], [0.626, 8.251, 22.186], [3.156, 0.67, 25.229], [7.666, 8.496, 19.144], [8.405, 9.762, 24.75], [3.551, 3.033, 19.044], [6.654, 7.357, 26.764], [9.441, 9.046, 22.697], [1.735, 6.662, 16.8], [10.112, 5.912, 23.227], [10.362, 3.82, 20.261], [10.155, 5.918, 25.24], [3.151, 4.544, 26.714], [8.408, 3.253, 26.337], [9.909, 8.032, 15.583], [4.906, 8.505, 26.334], [6.782, 1.091, 23.137], [1.406, 7.034, 24.948], [4.904, 1.788, 24.943], [4.906, 7.036, 24.946], [3.153, 9.794, 26.697], [4.021, 3.237, 15.224], [8.346, 5.69, 22.3], [1.344, 4.18, 21.636], [4.319, 8.107, 20.675], [8.525, 10.188, 21.285], [6.486, 5.751, 23.074], [10.154, 7.356, 26.763], [3.155, 5.917, 25.24], [5.341, 9.88, 18.707], [1.862, 2.284, 22.304], [10.033, 5.782, 20.816], [8.601, 3.686, 21.69], [6.654, 5.92, 25.237], [4.666, 4.868, 22.636], [10.159, 2.103, 26.757], [2.015, 6.527, 20.231], [8.405, 8.508, 26.335], [5.758, 3.29, 21.822], [8.41, 4.512, 24.757], [1.409, 1.788, 24.938], [1.401, 9.76, 24.75], [5.328, 0.147, 21.077], [6.658, 9.8, 26.706], [3.537, 3.228, 22.98], [4.911, 9.761, 24.751], [10.16, 4.546, 26.715], [1.271, 6.338, 22.153], [3.155, 2.1, 26.764], [5.509, 3.172, 18.846], [8.142, 0.656, 18.108], [4.901, 4.51, 24.758], [4.905, 3.253, 26.339], [8.462, 7.613, 21.679], [6.656, 4.547, 26.708], [7.138, 10.407, 19.748], [9.023, 6.9, 19.434], [6.853, 3.71, 20.18], [7.949, 6.401, 17.695], [8.404, 7.037, 24.946], [10.157, 0.669, 25.23], [6.655, 2.106, 26.76], [1.406, 8.504, 26.335], [6.655, 0.671, 25.232], [3.158, 7.354, 26.766], [10.155, 9.798, 26.705], [8.407, 1.788, 24.944], [3.093, 6.059, 23.038], [3.136, 2.029, 20.715], [1.408, 3.252, 26.336], [1.406, 4.508, 24.755], [10.445, 8.129, 18.627], [4.184, 6.485, 15.349], [10.343, 5.345, 18.443], [3.096, 0.752, 23.05], [0.044, 2.035, 21.204], [1.225, 8.442, 17.315], [4.062, 8.343, 15.789], [3.685, 1.484, 15.707], [3.38, 1.697, 17.6], [6.431, 7.5, 17.831], [3.059, 4.828, 18.094], [7.958, 2.383, 17.34], [6.948, 0.771, 10.875], [7.482, 5.621, 20.295], [7.426, 1.75, 20.493], [5.561, 7.13, 14.13], [4.392, 5.142, 20.566], [1.279, 3.257, 18.823], [3.698, 6.604, 19.487], [9.542, 2.765, 16.358], [5.881, 9.025, 14.718], [9.366, 7.941, 13.843], [8.795, 6.098, 13.765], [5.436, 6.008, 16.64], [1.247, 4.662, 17.405], [5.669, 6.82, 11.407], [1.019, 1.529, 13.045], [2.749, 8.596, 18.494], [3.902, 9.852, 19.948], [7.668, 8.847, 13.793], [7.5, 4.077, 15.03], [9.799, 3.524, 13.545], [10.031, 0.527, 23.153], [6.233, 2.854, 13.768], [9.262, 4.612, 15.034], [8.54, 3.389, 18.876]]}, "structure_after_r2SCAN": {"cell_angstrom": [10.5, 10.5, 32.0], "elements": "O O Si O O O O O O Si Si O Si Si Si O O O Si O O O Si O O O Si Si O O Si O O O Si O Si O O Si O O O O O Si O Si O Si Si O O Si Si Si O O O O O Si O O O O Si Si O O O O Hf Hf O Hf O O Hf O Hf O O Hf Hf O Hf O Hf O O O O O O Hf O O O O O Hf O Hf O O Hf Hf O O Hf O O O O O O O O O Hf O O O O Hf O O Hf Hf Hf O O Hf O Hf Hf O O O O O Hf O O Te O O O Te O Te O Te O Te O O O O O O Te O Te Te O O Te O O O Te O O O O Te Te O", "tags": "100001000111110101000100000111101001000111011101100111001001000100101010111212121111222121222211111122111121212122212122121122121111222222221122111111111111111111111111111111111111", "positions_angstrom": [[5.239, 4.52, 10.178], [2.27, 1.735, 8.424], [4.449, 5.534, 6.226], [8.019, 7.15, 5.234], [8.524, 3.012, 6.458], [9.98, 5.324, 10.379], [5.318, 6.712, 5.485], [0.569, 9.319, 8.674], [6.514, 10.289, 7.724], [2.874, 0.753, 9.588], [1.902, 8.06, 11.706], [5.668, 8.665, 9.628], [0.739, 3.045, 12.714], [0.725, 0.394, 11.906], [6.81, 8.898, 8.541], [7.698, 1.887, 13.219], [5.598, 1.404, 5.861], [8.325, 9.032, 9.167], [6.651, 0.181, 6.126], [6.735, 7.722, 7.432], [9.37, 0.597, 7.877], [5.088, 1.707, 12.701], [8.494, 4.187, 7.571], [1.124, 5.967, 8.349], [9.398, 8.479, 6.925], [2.342, 7.92, 7.203], [1.857, 1.486, 6.836], [9.725, 3.708, 10.225], [4.271, 1.047, 10.346], [2.036, 6.834, 12.805], [8.207, 1.543, 11.697], [7.057, 4.287, 8.271], [4.098, 5.143, 12.478], [2.818, 5.676, 6.132], [5.484, 4.293, 8.616], [1.819, 4.176, 13.101], [4.62, 2.615, 6.359], [8.17, 0.663, 5.689], [8.886, 5.684, 7.155], [5.019, 8.293, 11.054], [1.201, 9.382, 12.369], [6.59, 4.412, 12.414], [1.88, 10.378, 6.604], [3.389, 8.203, 11.082], [0.463, 3.09, 11.098], [0.892, 6.022, 9.943], [4.791, 5.529, 7.822], [2.531, 5.352, 12.265], [5.291, 9.61, 11.991], [1.972, 9.331, 7.838], [1.638, 6.504, 6.883], [8.47, 2.92, 10.86], [7.352, 8.432, 16.453], [5.482, 5.248, 11.618], [9.27, 1.555, 6.554], [6.573, 7.714, 5.812], [0.892, 7.524, 10.553], [0.367, 1.914, 6.277], [4.869, 4.063, 5.626], [9.589, 0.606, 11.714], [4.868, 2.918, 7.96], [9.285, 6.987, 6.272], [3.149, 9.836, 8.83], [5.809, 1.427, 15.513], [9.59, 3.572, 8.599], [6.321, 9.27, 5.339], [5.389, 0.692, 11.493], [9.541, 9.507, 8.181], [1.633, 0.627, 10.606], [3.066, 2.214, 6.039], [2.142, 5.279, 10.687], [0.346, 6.641, 5.881], [5.453, 1.441, 22.736], [9.146, 1.448, 22.352], [1.155, 8.105, 22.396], [3.722, 0.508, 25.399], [8.19, 8.31, 19.288], [8.972, 9.6, 24.92], [4.042, 2.899, 19.269], [7.221, 7.195, 26.934], [9.971, 8.884, 22.887], [2.221, 6.516, 16.946], [10.671, 5.725, 23.395], [10.973, 3.667, 20.473], [10.722, 5.756, 25.41], [3.718, 4.382, 26.884], [8.976, 3.091, 26.507], [10.362, 7.859, 15.486], [5.474, 8.343, 26.504], [7.346, 0.953, 23.295], [1.974, 6.872, 25.118], [5.471, 1.626, 25.113], [5.473, 6.874, 25.116], [3.72, 9.632, 26.867], [3.611, 3.25, 15.718], [8.91, 5.528, 22.471], [1.957, 4.046, 21.761], [4.845, 7.975, 20.836], [9.081, 10.03, 21.448], [7.055, 5.594, 23.24], [10.721, 7.194, 26.933], [3.722, 5.755, 25.41], [5.891, 9.695, 18.872], [2.424, 2.148, 22.578], [10.592, 5.63, 21.006], [9.163, 3.528, 21.807], [7.221, 5.758, 25.407], [5.235, 4.727, 22.823], [10.726, 1.941, 26.927], [2.536, 6.46, 20.444], [8.972, 8.346, 26.505], [6.3, 3.152, 21.971], [8.977, 4.35, 24.927], [1.976, 1.626, 25.108], [1.968, 9.597, 24.92], [5.888, -0.008, 21.244], [7.224, 9.638, 26.876], [4.1, 3.086, 23.191], [5.478, 9.598, 24.921], [10.727, 4.384, 26.884], [1.832, 6.213, 22.363], [3.722, 1.938, 26.934], [5.991, 3.054, 19.038], [8.553, 0.474, 18.218], [5.468, 4.348, 24.928], [5.472, 3.091, 26.508], [9.019, 7.449, 21.825], [7.223, 4.384, 26.878], [7.69, 10.242, 19.94], [9.585, 6.698, 19.601], [7.407, 3.55, 20.321], [8.471, 6.236, 17.818], [8.971, 6.874, 25.116], [10.724, 0.506, 25.4], [7.222, 1.944, 26.93], [1.972, 8.341, 26.505], [7.222, 0.509, 25.402], [3.725, 7.192, 26.936], [10.722, 9.636, 26.875], [8.974, 1.625, 25.114], [3.667, 5.919, 23.208], [3.703, 1.903, 20.929], [1.975, 3.09, 26.506], [1.972, 4.346, 24.925], [10.951, 7.974, 18.769], [4.536, 6.374, 15.557], [10.884, 5.154, 18.657], [3.662, 0.606, 23.212], [0.632, 1.905, 21.44], [1.751, 8.295, 17.488], [4.501, 8.226, 15.978], [3.961, 1.468, 15.97], [3.998, 1.456, 17.87], [6.985, 7.339, 18.021], [3.47, 4.696, 18.352], [8.23, 2.174, 17.474], [6.933, 0.84, 10.958], [8.042, 5.46, 20.433], [7.976, 1.588, 20.64], [5.908, 7.036, 14.271], [4.898, 5.022, 20.739], [1.763, 3.017, 18.92], [4.198, 6.472, 19.686], [9.709, 2.518, 16.317], [6.313, 8.829, 14.897], [9.622, 7.639, 13.855], [8.899, 5.879, 13.974], [5.816, 5.843, 16.757], [1.732, 4.464, 17.547], [5.692, 6.866, 11.43], [1.188, 1.508, 13.009], [3.226, 8.495, 18.634], [4.471, 9.723, 20.123], [7.984, 8.68, 13.873], [7.633, 3.833, 15.13], [9.917, 3.38, 13.576], [10.569, 0.356, 23.32], [6.204, 2.96, 13.846], [9.416, 4.334, 15.165], [8.954, 3.214, 18.889]]}, "run_times": ["melt and quench of 2 cells with the learned potential PET-MAD, 64 runs (180 atoms): 2,871 to 10,060 s each on 4 vCPUs (AMD EPYC, Intel Xeon).", "r²SCAN relaxation, 128 runs (180 atoms): 181 to 1,734 s each on 16 vCPUs (AMD EPYC, Intel Xeon).", "HSE06 single point, 4 runs (180 atoms): 1,315 to 2,470 s each on 16 vCPUs (Intel Xeon)."]}